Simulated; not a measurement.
{"formula": "GdVO4", "space_group": "I4_1/a", "property": "magnetic ordering temperature, exchange couplings and magnons", "method": {"name": "r²SCAN fit to collinear orders' energies, with a classical Monte Carlo", "program": "The DFT code and UppASD 6.0.2", "known_error": "Our tests had too few crystals with such spins to give its error."}, "notes": ["The couplings are from the energies of collinear orders, with the relaxed crystal held. 12 runs were made, in cells of up to 24 atoms. The k-meshes have 32 to 75 points.", "The magnons are from linear spin-wave theory without anisotropy.", "The Curie–Weiss temperature is much rougher than an ordering temperature, and can have the wrong sign where couplings compete.", "A coupling's neighbours are the number of such pairs that an atom of its first site has, on average.", "With the same couplings, quantum spins S would have mean-field and Curie–Weiss temperatures (S + 1)/S times as large as these classical ones.", "The model leaves out the spins' dipolar energy, which matters where they order at a few kelvin.", "The remaining notes are on the crystal's structure and ground state.", "In a wide-gap oxide of Ti, V, Nb, Ta, Mo or W, the gap in r²SCAN is typically 0 to 15% below the measured edge of absorption, by our tests.", "r²SCAN can choose the wrong magnetic order, or give one to a crystal that really has none."], "structure": {"origin_choice": 2, "cell": {"a": 5.071, "c": 11.372}, "sites": [["Gd", "4a", 0, 0.25, 0.125], ["V", "4b", 0, 0.25, 0.625], ["O", "16f", 0.1408, 0.0016, 0.2952]], "relaxed_in": "r²SCAN", "starting_structure": "a guess, made by putting other elements into a known structure and scaling its cell"}, "values": {"neel_temperature_K": 2.2, "mean_field_temperature_K": 3.6, "curie_weiss_temperature_K": -4.5, "model_keeps_the_order": true, "magnon_bandwidth_meV": 0.29, "fastest_magnon_speed_km_per_s": 0.12, "slowest_magnon_speed_km_per_s": 0.07, "mean_spins_with_what_they_induce_μB": {"Gd": 7.0}, "chief_couplings": [{"pair": "Gd–Gd", "distance_Å": 3.81, "neighbours": 4, "spins": "opposed", "J_meV": -0.25}, {"pair": "Gd–Gd", "distance_Å": 5.07, "neighbours": 4, "spins": "parallel", "J_meV": -0.02}, {"pair": "Gd–Gd", "distance_Å": 6.34, "neighbours": 4, "spins": "opposed", "J_meV": -0.01}, {"pair": "Gd–Gd", "distance_Å": 6.72, "neighbours": 8, "spins": "parallel", "J_meV": 0.0}, {"pair": "Gd–Gd", "distance_Å": 7.17, "neighbours": 4, "spins": "parallel", "J_meV": 0.0}]}, "measured": ["Measured on GdVO4 (zircon type, I41/amd): Néel temperature 2.4 K.", "Measured on GdVO4 (I41/amd): Néel temperature 2.427 K (from critical power-law fit, magnetoelectric susceptibility)."], "ground_state": {"method": "r²SCAN", "program": "dft", "energy_above_hull_meV_per_atom": 22, "magnetic_order": "antiferromagnetic"}, "notes_on_the_results": {"notes": ["They are fitted to E = −Σ J e·e over pairs of unit vectors, so a positive J favours parallel spins. There are 5 couplings, out to 7.2 Å, which take in those of longer bonds. The fit has no separate term for one bond within that reach. The fit misses the energies by 0.00 meV per spin, where those energies span 1.0 meV per spin.", "All of one atom's couplings add up to: Gd +0.93 meV. In such a sum each counts as positive where it favours this order. In the model, parallel spins lie 1.0 meV per spin above this order, with the structure held.", "In the model this order is stable against every small turn, so no spiral, canting or other order lies lower.", "The remaining notes are on the crystal's structure and ground state.", "The crystal's relaxation began in space group C2/c with 12 atoms in the primitive cell, and ended within 0.03 Å of the higher symmetry of space group I4_1/a.", "The crystal lies 22 meV per atom above another structure of this formula, a measured one (COD 1527824) in space group I4_1/amd."]}, "run_times": {"this_property": ["r²SCAN single point, 7 runs (spin-polarised): from 12 s (12 atoms, 75 k-points) to 50 s (24 atoms, 32 k-points) on 4 vCPUs (AMD EPYC), summing to 3.4 min.", "r²SCAN single point, 5 runs (24 atoms, spin-polarised): from 9 s (32 k-points) to 26 s (40 k-points) on 16 vCPUs (AMD EPYC), summing to 75 s.", "UppASD, classical Heisenberg Monte Carlo temperature scan with the model's ground state and spin waves (2 spins and 24 couplings per cell, supercells of some thousands of spins): 18 s on 16 vCPUs (Intel Xeon).", "Together these used 38 vCPU-minutes."]}}